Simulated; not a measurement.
{"formula": "Au8Sn3", "space_group": "C2/m", "property": "relaxed structure and formation energy", "method": {"name": "r²SCAN", "program": "dft", "known_error": "On alloys and other crystals with few anions or none in our tests, it missed measured formation enthalpies by 0.05 eV per atom and volumes by 1.5% on average. Its competing phases and elements may have used any of our builds. Put on one zero, their energies agreed within 0.13 meV per atom in nine of ten, but about one magnetic run in fifty ended in another state."}, "notes": ["The values with spin–orbit coupling rest on a further run, with no atom moved. All the others leave it out.", "The hull is built from a list of measured and predicted phases of these elements, in the same method. Most of those were relaxed by a learned potential and then loosely by DFT, which in a few left the potential's cell as it was.", "In our tests the cohesive energies of 22 transition metals missed by 0.4 eV per atom on average, and a compound carries its elements' errors in proportion.", "The states at the Fermi level are averaged over about 0.1 eV.", "A label such as Au1 counts that element's sites, in the structure's order.", "The formation energy is relative to fcc Au and grey Sn.", "r²SCAN puts grey tin, the reference for Sn, about 0.1 eV per atom too far below white tin, the metal (against the real difference in Mehl et al., arXiv:2010.07168). So a metal's formation energy can be about 0.1 eV too high for each Sn atom, as our fit to measured intermetallics also finds, with a wide scatter. That changes its energy above the hull only where elemental Sn is a competing phase."], "structure": {"cell": {"a": 8.466, "b": 5.088, "c": 10.463, "beta": 98.84}, "sites": [["Au", "4i", 0.0873, 0, 0.7286], ["Au", "4i", 0.1789, 0, 0.4623], ["Au", "4i", 0.2624, 0, 0.2031], ["Au", "4i", 0.3396, 0, 0.9395], ["Sn", "2a", 0, 0, 0], ["Sn", "4i", 0.4154, 0, 0.6778]], "relaxed_in": "r²SCAN", "before_relaxation": {"source": "a calculated one from the Alexandria database", "space_group": "P-1", "cell": {"a": 4.761, "b": 4.78, "c": 10.652, "alpha": 89.55, "beta": 88.01, "gamma": 67.9}, "sites": [["Au", "2i", 0.0846, 0.0858, 0.2726], ["Au", "2i", 0.1868, 0.1865, 0.5472], ["Au", "2i", 0.2746, 0.271, 0.8152], ["Au", "2i", 0.3541, 0.3581, 0.083], ["Sn", "1a", 0, 0, 0], ["Sn", "2i", 0.4349, 0.4349, 0.3472]]}}, "values": {"formation_energy_eV_per_atom": -0.018, "energy_above_hull_meV_per_atom": 53, "cohesive_energy_eV_per_atom": 3.4, "band_gap_eV": 0.0, "states_at_fermi_level_per_eV_per_atom": 0.28, "unenhanced_sommerfeld_coefficient_mJ_per_K2_per_mol_of_atoms": 0.65, "density_g_per_cm3": 14.41, "volume_Å3_per_atom": 20.24, "magnetic_order": "none", "formation_energy_with_spin_orbit_eV_per_atom": -0.011, "band_gap_with_spin_orbit_eV": 0.0, "states_at_fermi_level_with_spin_orbit_per_eV_per_atom": 0.29, "dimensions_of_bonding": 3, "is_polar": false, "nearest_neighbours_Å": {"Au–Au": 2.77, "Au–Sn": 2.78}, "neighbours": {"Au1": "6 Au at 2.77 to 3.15 Å and 4 Sn (1 at 2.91, 2 at 2.94 and 1 at 3.04 Å)", "Au2": "6 Au at 2.77 to 3.24 Å and 3 Sn (1 at 2.78 and 2 at 2.98 Å)", "Au3": "4 Sn (1 at 2.82, 1 at 2.83 and 2 at 3.30 Å) and 7 Au at 2.89 to 3.15 Å", "Au4": "7 Au at 2.82 to 3.31 Å and 4 Sn (3 at 2.91 and 1 at 3.04 Å)", "Sn1": "10 Au (2 at 2.83, 4 at 2.91 and 4 at 3.04 Å)", "Sn2": "10 Au at 2.78 to 3.30 Å"}, "lowest_mixture_of_other_formulas": [{"formula": "AuSn", "space_group": "P6_3/mmc", "share_of_atoms": 0.545, "formation_energy_eV_per_atom": -0.13, "structure_is_from": "the Materials Project"}, {"formula": "Au", "share_of_atoms": 0.455}], "energy_above_that_mixture_meV_per_atom": 53}, "notes_on_the_results": {"notes": ["DFT reaches this structure both by itself and after a learned potential has taken the relaxation's first steps. No distortion of lower symmetry was looked for, except any that an order of spins or orbitals brings, so the crystal may be unstable against one.", "The crystal's relaxation began in space group P-1 with 11 atoms in the primitive cell, and ended within 0.03 Å of the higher symmetry of space group C2/m.", "No other structure of this formula was found to lie lower.", "No lower state came from starting with parallel spins."]}, "run_times": {"relaxation_and_ground_state": ["The learned potential PET-MAD, first guess at the structure, which DFT may not use (11 atoms): 13 s on 4 vCPUs (Intel Xeon).", "r²SCAN single point, 3 runs (11 atoms, spin-polarised): from 18 s (60 k-points) to 68 s (168 k-points, light settings) on 4 vCPUs (Intel Xeon), summing to 1.7 min.", "r²SCAN single point, 2 runs (11 atoms, 168 k-points, light settings): 6 s and 18 s (spin-polarised) on 16 vCPUs.", "r²SCAN relaxation, 3 runs (11 atoms): from 34 s (72 k-points, 9 steps) to 3.4 min (192 k-points, 8 steps) on 4 vCPUs (Intel Xeon), summing to 4.6 min.", "r²SCAN relaxation (11 atoms, 400 k-points, 7 steps): 38 s on 16 vCPUs (AMD EPYC).", "r²SCAN single point with band energies (11 atoms, 224 k-points, bands at 556 k-points): 2.4 min on 4 vCPUs (Intel Xeon Platinum 8488C).", "r²SCAN single point with density of states (11 atoms, 96 k-points, 768-point k-mesh for the density of states): 52 s on 4 vCPUs (Intel Xeon 6975P-C).", "r²SCAN+SOC single point with density of states (11 atoms, 96 k-points, 768-point k-mesh for the density of states): 5 s on one H100 GPU.", "Together these used 56 vCPU-minutes and 5 s of an H100."]}}